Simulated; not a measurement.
{"formula": "CsKSiSe3", "space_group": "C2/m", "property": "orbital make-up of the electronic states", "method": {"name": "r²SCAN+rVV10, with Löwdin's projections of the states", "program": "our DFT code", "known_error": "In our tests on 61 crystals, our DFT code and VASP agreed within 0.05 eV on a centre and 1 point on a share nine times in ten, but another choice of orbitals often changes a share by 10 to 60% of itself, and typically moves a centre by 0.1 eV, or by 0.3 for an early metal's d and 0.7 for a metal's p."}, "notes": ["Our DFT code projects the states on free atoms' orbitals, made orthogonal by Löwdin's method, and our own script averages over energy, so counts and shares are approximate.", "A shell's centre is the mean energy of the middle 80% of its filled states, over all its element's atoms, and its marks are the means around their 10% and 90% points. Its count includes its share of the bonds, so a formally empty shell has one too.", "Energies are from the valence-band top, and states are counted down to −17 eV. A shell may have gaps between its marks, so its centre is a mean and needn't be a level. Weight in a distant band can pull a mark far out, and the centre too.", "The shares of the highest filled and the lowest empty state are means over any states that are degenerate with them. Those within 0.3 eV can differ, since a flatter band nearby can outweigh that state.", "The empty d shell of Cs isn't projected on, so the other atoms' shares take in part of that weight.", "These states are calculated without spin–orbit coupling, which would split Cs 5p and Se 4p.", "The remaining notes are on the crystal's structure and ground state.", "The gap in r²SCAN+rVV10 is typically 20 to 30% too narrow, by our tests."], "caution": "Some of these results are doubtful; see the notes after them.", "values": {"filled_shells": {"Cs 5p": {"electrons_per_atom": 6.0, "centre_eV": -7.72, "lower_mark_eV": -7.8, "upper_mark_eV": -7.5}, "K 3p": {"electrons_per_atom": 6.0, "centre_eV": -13.22, "lower_mark_eV": -13.3, "upper_mark_eV": -13.0}, "Si 3p": {"electrons_per_atom": 2.3, "centre_eV": null, "lower_mark_eV": null, "upper_mark_eV": -2.4}, "Se 4p": {"electrons_per_atom": 4.8, "centre_eV": -1.57, "lower_mark_eV": -4.8, "upper_mark_eV": -0.2}}, "shares_within_0.3_eV_of_the_valence_band_top_percent": {"Se 4p": 97, "the rest": 3}, "shares_within_0.3_eV_of_the_conduction_band_bottom_percent": {"Se 4p": 34, "Si 3p": 15, "the rest": 51}, "shares_of_the_highest_filled_state_percent": {"Se 4p": 98, "the rest": 2}, "shares_of_the_lowest_empty_state_percent": {"Se 4p": 30, "Si 3p": 15, "the rest": 54}}, "structure": {"cell": {"a": 13.843, "b": 7.129, "c": 10.082, "beta": 127.14}, "sites": [["Cs", "4i", 0.1995, 0, 0.8207], ["K", "4i", 0.4168, 0, 0.6369], ["Si", "4i", 0.1226, 0, 0.1876], ["Se", "4g", 0, 0.2423, 0], ["Se", "4i", 0.1201, 0, 0.405], ["Se", "4i", 0.3051, 0, 0.2464]], "relaxed_in": "r²SCAN+rVV10", "starting_structure": "a calculated one from the Open Quantum Materials Database"}, "ground_state": {"method": "r²SCAN+rVV10", "program": "our DFT code", "energy_above_hull_meV_per_atom": 1, "magnetic_order": "none"}, "notes_on_the_results": {"notes": ["Part of Si 3p lies far down, among the s bands, which pull its lower mark down to −12.4 eV, and can pull its centre too, which comes out at −5.52 eV, so neither is given as a value.", "The highest energy at which Cs 5p holds most of the states is −7.54 eV, and the next band begins 0.70 eV above that. The highest energy at which K 3p holds most of the states is −13.14 eV, and the next band begins 0.45 eV above that.", "The rest of the states lies in shells that aren't named, such as most elements' outer s, or in no orbital, as between the atoms. At the conduction-band bottom it is so large that the named shells are a poor description. Most metals' empty p shells aren't projected on, so their neighbours' counts and shares take in part of that weight.", "The remaining notes are on the crystal's structure and ground state.", "The crystal's relaxation began in space group P-1 with 12 atoms in the primitive cell, and ended within 0.03 Å of the higher symmetry of space group C2/m."]}, "run_times": {"this_property": ["Our DFT code, r²SCAN+rVV10 single point with density of states (12 atoms, 60 k-points, 560-point k-mesh for the density of states): 1.8 min on 16 vCPUs (Intel Xeon)."]}}